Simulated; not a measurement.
{"material": "amorphous La₀.₈Ta₀.₂O₁.₇ on 4H-SiC", "family": "amorphous insulators on GaN and silicon carbide", "design": {"channel": "4H-SiC", "host": "La", "guest": "Ta", "share": 0.2, "nitrogen": 0}, "what": "one periodic stack of amorphous La₀.₈Ta₀.₂O₁.₇ and 4H-SiC(0001), with two interfaces", "formula": "La24Ta6C120H24O63Si120", "method": "Quenched from the melt with the learned potential PET-MAD, and partly relaxed in r²SCAN with the channel's inner planes held. The barriers use this stack's line-up, HSE06 edges for the channel, and dielectric-dependent PBE0 edges for the vibrating glass. The channel is two mirrored halves, whose backs are capped with hydrogen and face each other across a gap.", "check_against_measurements": {"summary": "Barriers for holes were compared with 18 photoemission values from three groups, mostly of simple oxides on GaN. A change of insulator within one group's values was 0.63 eV off, against 1.03 eV for predicting no change, but among the metal oxides alone it was hardly better than predicting no change. Barriers for electrons failed the same check (1.6 eV off, no better than no change), and oxynitrides, the interface's own dipole and the other properties are unchecked.", "properties": {"barrier for holes": {"bar": "missed, with an error in a change of 0.63 eV, where 0.5 was allowed and predicting no change gives 1.03", "least_change_taken_as_resolved": "0.65 eV"}}, "failed": {"barrier for electrons": "an error in a change of 1.63 eV, against a bar of 0.50 and 1.60 for predicting no change"}}, "known_limit": "Against 12 measured cases on GaN and SiC, ten of this method's conduction edges were within about 0.8 eV, as often high as low. MgO's was about 3 eV too low, and that of an oxide of Al and Ti 1.5 eV too high. So a change in the barrier for electrons between insulators was no better than predicting none.", "caveats": ["By our own rule, a cell is partly crystallised if its cations' strongest Bragg peak is over half a perfect crystal's. Glassy ones have 0.15 to 0.4 of it, and some lie between.", "The hybrid's gaps of these glasses can miss those of real films by about 2 eV either way. Silica's is 9.9 eV against a measured 8.9 (Afanas'ev and Stesmans, 2000), and MgO's barriers on GaN are 2.3 eV for holes and 0.1 for electrons, against a measured 1.2 and 2.8 (Supardan and colleagues, 2019)."], "quench_ps": 13.8, "partly_crystallised": false, "strongest_bragg_peak_of_the_cations": 0.322, "barriers_ev": {"electrons": -0.009, "holes": 2.355}, "r2scan_gap_at_one_k_point_ev": 2.074, "largest_force_left_ev_angstrom": 0.185, "structure_from_learned_potential": {"lattice_angstrom": [[9.228, 5.328, 0.0], [-9.228, 5.328, 0.0], [0.0, 0.0, 45.118]], "sites_fractional": [["Si", 0.9951, 0.499, 0.6075], ["Si", 0.169, 0.8381, 0.6073], ["Si", 0.9961, 0.9988, 0.61], ["Si", 0.1602, 0.336, 0.6079], ["Si", 0.3314, 0.6705, 0.6069], ["Si", 0.3321, 0.1693, 0.6082], ["Si", 0.4965, 0.5003, 0.6072], ["Si", 0.6618, 0.8326, 0.6063], ["Si", 0.5006, 0.0024, 0.6054], ["Si", 0.6649, 0.3349, 0.6078], ["Si", 0.832, 0.6655, 0.6084], ["Si", 0.8323, 0.1685, 0.6067], ["C", 0.1636, 0.6677, 0.5943], ["C", 0.3334, 0.0033, 0.5931], ["C", 0.1624, 0.1679, 0.5951], ["C", 0.3297, 0.5013, 0.594], ["C", 0.4973, 0.8338, 0.5922], ["C", 0.4979, 0.3352, 0.5937], ["C", 0.6649, 0.6663, 0.5939], ["C", 0.8313, 0.9997, 0.5943], ["C", 0.6666, 0.1688, 0.5931], ["C", 0.8316, 0.5007, 0.5934], ["C", 0.9997, 0.8349, 0.5946], ["C", 0.9972, 0.3349, 0.5928], ["Si", 0.1659, 0.6668, 0.5518], ["Si", 0.3331, 0.0008, 0.5514], ["Si", 0.1655, 0.1666, 0.5524], ["Si", 0.3325, 0.4999, 0.5517], ["Si", 0.4995, 0.8332, 0.5509], ["Si", 0.4996, 0.3338, 0.5518], ["Si", 0.6665, 0.6662, 0.5517], ["Si", 0.8334, 0.9999, 0.5519], ["Si", 0.6669, 0.1673, 0.5514], ["Si", 0.8331, 0.5001, 0.5518], ["Si", 0.0, 0.8339, 0.5522], ["Si", 0.9995, 0.3335, 0.5513], ["C", 0.1667, 0.5, 0.5377], ["C", 0.3333, 0.8333, 0.5377], ["C", 0.1667, 1.0, 0.5377], ["C", 0.3333, 0.3333, 0.5377], ["C", 0.5, 0.6667, 0.5377], ["C", 0.5, 0.1667, 0.5377], ["C", 0.6667, 0.5, 0.5377], ["C", 0.8333, 0.8333, 0.5377], ["C", 0.6667, 1.0, 0.5377], ["C", 0.8333, 0.3333, 0.5377], ["C", 0.0, 0.6667, 0.5377], ["C", 0.0, 0.1667, 0.5377], ["Si", 0.1667, 0.5, 0.4958], ["Si", 0.3333, 0.8333, 0.4958], ["Si", 0.1667, 1.0, 0.4958], ["Si", 0.3333, 0.3333, 0.4958], ["Si", 0.5, 0.6667, 0.4958], ["Si", 0.5, 0.1667, 0.4958], ["Si", 0.6667, 0.5, 0.4958], ["Si", 0.8333, 0.8333, 0.4958], ["Si", 0.6667, 1.0, 0.4958], ["Si", 0.8333, 0.3333, 0.4958], ["Si", 0.0, 0.6667, 0.4958], ["Si", 0.0, 0.1667, 0.4958], ["C", 0.1667, 0.6667, 0.4818], ["C", 0.3333, 0.0, 0.4818], ["C", 0.1667, 0.1667, 0.4818], ["C", 0.3333, 0.5, 0.4818], ["C", 0.5, 0.8333, 0.4818], ["C", 0.5, 0.3333, 0.4818], ["C", 0.6667, 0.6667, 0.4818], ["C", 0.8333, 0.0, 0.4818], ["C", 0.6667, 0.1667, 0.4818], ["C", 0.8333, 0.5, 0.4818], ["C", 0.0, 0.8333, 0.4818], ["C", 0.0, 0.3333, 0.4818], ["Si", 0.1667, 0.6667, 0.44], ["Si", 0.3333, 0.0, 0.44], ["Si", 0.1667, 0.1667, 0.44], ["Si", 0.3333, 0.5, 0.44], ["Si", 0.5, 0.8333, 0.44], ["Si", 0.5, 0.3333, 0.44], ["Si", 0.6667, 0.6667, 0.44], ["Si", 0.8333, 0.0, 0.44], ["Si", 0.6667, 0.1667, 0.44], ["Si", 0.8333, 0.5, 0.44], ["Si", 0.0, 0.8333, 0.44], ["Si", 0.0, 0.3333, 0.44], ["C", 1.0, 0.5, 0.4261], ["C", 0.1667, 0.8333, 0.4261], ["C", 0.0, 0.0, 0.4261], ["C", 0.1667, 0.3333, 0.4261], ["C", 0.3333, 0.6667, 0.4261], ["C", 0.3333, 0.1667, 0.4261], ["C", 0.5, 0.5, 0.4261], ["C", 0.6667, 0.8333, 0.4261], ["C", 0.5, 1.0, 0.4261], ["C", 0.6667, 0.3333, 0.4261], ["C", 0.8333, 0.6667, 0.4261], ["C", 0.8333, 0.1667, 0.4261], ["Si", 1.0, 0.5, 0.3842], ["Si", 0.1667, 0.8333, 0.3842], ["Si", 0.0, 0.0, 0.3842], ["Si", 0.1667, 0.3333, 0.3842], ["Si", 0.3333, 0.6667, 0.3842], ["Si", 0.3333, 0.1667, 0.3842], ["Si", 0.5, 0.5, 0.3842], ["Si", 0.6667, 0.8333, 0.3842], ["Si", 0.5, 1.0, 0.3842], ["Si", 0.6667, 0.3333, 0.3842], ["Si", 0.8333, 0.6667, 0.3842], ["Si", 0.8333, 0.1667, 0.3842], ["C", 0.1667, 0.6667, 0.3702], ["C", 0.3333, 0.0, 0.3702], ["C", 0.1667, 0.1667, 0.3702], ["C", 0.3333, 0.5, 0.3702], ["C", 0.5, 0.8333, 0.3702], ["C", 0.5, 0.3333, 0.3702], ["C", 0.6667, 0.6667, 0.3702], ["C", 0.8333, 0.0, 0.3702], ["C", 0.6667, 0.1667, 0.3702], ["C", 0.8333, 0.5, 0.3702], ["C", 0.0, 0.8333, 0.3702], ["C", 0.0, 0.3333, 0.3702], ["H", 0.1667, 0.6667, 0.3465], ["H", 0.3333, 0.0, 0.3465], ["H", 0.1667, 0.1667, 0.3465], ["H", 0.3333, 0.5, 0.3465], ["H", 0.5, 0.8333, 0.3465], ["H", 0.5, 0.3333, 0.3465], ["H", 0.6667, 0.6667, 0.3465], ["H", 0.8333, 0.0, 0.3465], ["H", 0.6667, 0.1667, 0.3465], ["H", 0.8333, 0.5, 0.3465], ["H", 0.0, 0.8333, 0.3465], ["H", 0.0, 0.3333, 0.3465], ["Si", 0.999, 0.501, 0.9967], ["Si", 0.166, 0.8358, 1.0], ["Si", 0.9991, 0.0106, 0.0008], ["Si", 0.1769, 0.34, 0.9994], ["Si", 0.332, 0.668, 0.0003], ["Si", 0.3284, 0.1645, 0.9995], ["Si", 0.5118, 0.4996, 0.001], ["Si", 0.6605, 0.826, 0.9996], ["Si", 0.4992, 0.9987, 0.9986], ["Si", 0.6641, 0.3289, 0.9998], ["Si", 0.8397, 0.6809, 0.0003], ["Si", 0.8273, 0.1629, 0.9991], ["C", 0.1632, 0.6655, 0.013], ["C", 0.3338, 0.0003, 0.0132], ["C", 0.1682, 0.1719, 0.0144], ["C", 0.3415, 0.5046, 0.0134], ["C", 0.4982, 0.8335, 0.0136], ["C", 0.4984, 0.3284, 0.0141], ["C", 0.6703, 0.6684, 0.0149], ["C", 0.8268, 0.9975, 0.0136], ["C", 0.6649, 0.165, 0.0138], ["C", 0.8332, 0.5034, 0.0115], ["C", 0.0043, 0.8431, 0.0143], ["C", 0.0011, 0.3337, 0.0111], ["Si", 0.1656, 0.6661, 0.0554], ["Si", 0.3337, 0.0001, 0.0555], ["Si", 0.1671, 0.1677, 0.056], ["Si", 0.3349, 0.5008, 0.0557], ["Si", 0.4997, 0.8336, 0.0556], ["Si", 0.4995, 0.332, 0.0559], ["Si", 0.6674, 0.6672, 0.0563], ["Si", 0.8317, 0.9994, 0.0557], ["Si", 0.6661, 0.166, 0.0557], ["Si", 0.8336, 0.5007, 0.0549], ["Si", 0.0008, 0.8352, 0.056], ["Si", 0.0002, 0.3336, 0.0548], ["C", 0.1667, 0.5, 0.0696], ["C", 0.3333, 0.8333, 0.0696], ["C", 0.1667, 1.0, 0.0696], ["C", 0.3333, 0.3333, 0.0696], ["C", 0.5, 0.6667, 0.0696], ["C", 0.5, 0.1667, 0.0696], ["C", 0.6667, 0.5, 0.0696], ["C", 0.8333, 0.8333, 0.0696], ["C", 0.6667, 1.0, 0.0696], ["C", 0.8333, 0.3333, 0.0696], ["C", 0.0, 0.6667, 0.0696], ["C", 0.0, 0.1667, 0.0696], ["Si", 0.1667, 0.5, 0.1116], ["Si", 0.3333, 0.8333, 0.1116], ["Si", 0.1667, 1.0, 0.1116], ["Si", 0.3333, 0.3333, 0.1116], ["Si", 0.5, 0.6667, 0.1116], ["Si", 0.5, 0.1667, 0.1116], ["Si", 0.6667, 0.5, 0.1116], ["Si", 0.8333, 0.8333, 0.1116], ["Si", 0.6667, 1.0, 0.1116], ["Si", 0.8333, 0.3333, 0.1116], ["Si", 0.0, 0.6667, 0.1116], ["Si", 0.0, 0.1667, 0.1116], ["C", 0.1667, 0.6667, 0.1256], ["C", 0.3333, 0.0, 0.1256], ["C", 0.1667, 0.1667, 0.1256], ["C", 0.3333, 0.5, 0.1256], ["C", 0.5, 0.8333, 0.1256], ["C", 0.5, 0.3333, 0.1256], ["C", 0.6667, 0.6667, 0.1256], ["C", 0.8333, 0.0, 0.1256], ["C", 0.6667, 0.1667, 0.1256], ["C", 0.8333, 0.5, 0.1256], ["C", 0.0, 0.8333, 0.1256], ["C", 0.0, 0.3333, 0.1256], ["Si", 0.1667, 0.6667, 0.1674], ["Si", 0.3333, 0.0, 0.1674], ["Si", 0.1667, 0.1667, 0.1674], ["Si", 0.3333, 0.5, 0.1674], ["Si", 0.5, 0.8333, 0.1674], ["Si", 0.5, 0.3333, 0.1674], ["Si", 0.6667, 0.6667, 0.1674], ["Si", 0.8333, 0.0, 0.1674], ["Si", 0.6667, 0.1667, 0.1674], ["Si", 0.8333, 0.5, 0.1674], ["Si", 0.0, 0.8333, 0.1674], ["Si", 0.0, 0.3333, 0.1674], ["C", 1.0, 0.5, 0.1813], ["C", 0.1667, 0.8333, 0.1813], ["C", 0.0, 0.0, 0.1813], ["C", 0.1667, 0.3333, 0.1813], ["C", 0.3333, 0.6667, 0.1813], ["C", 0.3333, 0.1667, 0.1813], ["C", 0.5, 0.5, 0.1813], ["C", 0.6667, 0.8333, 0.1813], ["C", 0.5, 1.0, 0.1813], ["C", 0.6667, 0.3333, 0.1813], ["C", 0.8333, 0.6667, 0.1813], ["C", 0.8333, 0.1667, 0.1813], ["Si", 1.0, 0.5, 0.2232], ["Si", 0.1667, 0.8333, 0.2232], ["Si", 0.0, 0.0, 0.2232], ["Si", 0.1667, 0.3333, 0.2232], ["Si", 0.3333, 0.6667, 0.2232], ["Si", 0.3333, 0.1667, 0.2232], ["Si", 0.5, 0.5, 0.2232], ["Si", 0.6667, 0.8333, 0.2232], ["Si", 0.5, 1.0, 0.2232], ["Si", 0.6667, 0.3333, 0.2232], ["Si", 0.8333, 0.6667, 0.2232], ["Si", 0.8333, 0.1667, 0.2232], ["C", 0.1667, 0.6667, 0.2372], ["C", 0.3333, 0.0, 0.2372], ["C", 0.1667, 0.1667, 0.2372], ["C", 0.3333, 0.5, 0.2372], ["C", 0.5, 0.8333, 0.2372], ["C", 0.5, 0.3333, 0.2372], ["C", 0.6667, 0.6667, 0.2372], ["C", 0.8333, 0.0, 0.2372], ["C", 0.6667, 0.1667, 0.2372], ["C", 0.8333, 0.5, 0.2372], ["C", 0.0, 0.8333, 0.2372], ["C", 0.0, 0.3333, 0.2372], ["H", 0.1667, 0.6667, 0.2609], ["H", 0.3333, 0.0, 0.2609], ["H", 0.1667, 0.1667, 0.2609], ["H", 0.3333, 0.5, 0.2609], ["H", 0.5, 0.8333, 0.2609], ["H", 0.5, 0.3333, 0.2609], ["H", 0.6667, 0.6667, 0.2609], ["H", 0.8333, 0.0, 0.2609], ["H", 0.6667, 0.1667, 0.2609], ["H", 0.8333, 0.5, 0.2609], ["H", 0.0, 0.8333, 0.2609], ["H", 0.0, 0.3333, 0.2609], ["O", 0.3407, 0.685, 0.6437], ["La", 0.6293, 0.3243, 0.6913], ["O", 0.6504, 0.6016, 0.8552], ["O", 0.7616, 0.4641, 0.7386], ["O", 0.6423, 0.824, 0.6426], ["O", 0.0645, 0.9564, 0.7716], ["Ta", 0.4826, 0.6577, 0.669], ["O", 0.1964, 0.805, 0.7013], ["O", 0.7998, 0.0312, 0.7377], ["La", 0.4166, 0.5514, 0.9352], ["O", 0.8122, 0.1534, 0.9625], ["O", 0.2788, 0.6309, 0.8413], ["La", 0.1971, 0.7071, 0.9265], ["O", 0.3266, 0.3963, 0.8894], ["O", 0.5167, 0.2772, 0.8455], ["La", 0.2506, 0.2556, 0.6806], ["O", 0.3345, 0.8693, 0.7658], ["O", 0.6257, 0.0783, 0.8851], ["O", 0.4378, 0.3271, 0.7174], ["La", 0.412, 0.918, 0.8657], ["Ta", 0.5044, 0.4178, 0.8663], ["La", 0.0535, 0.9315, 0.9304], ["O", 0.9063, 0.9684, 0.8305], ["Ta", 0.983, 0.3422, 0.6726], ["O", 0.871, 0.8197, 0.7291], ["O", 0.1452, 0.3465, 0.6447], ["La", 0.331, 0.0693, 0.7429], ["O", 0.9423, 0.6516, 0.8157], ["La", 0.8963, 0.6723, 0.7653], ["O", 0.3612, 0.5329, 0.6993], ["La", 0.5961, 0.9742, 0.7717], ["O", 0.4828, 0.5097, 0.6443], ["O", 0.3139, 0.1552, 0.9631], ["O", 0.3236, 0.6643, 0.9638], ["O", 0.183, 0.9187, 0.8349], ["O", 0.0684, 0.2961, 0.8427], ["O", 0.6478, 0.7167, 0.6927], ["La", 0.0079, 0.2593, 0.9327], ["O", 0.6487, 0.5702, 0.7847], ["O", 0.4314, 0.7638, 0.903], ["O", 0.9902, 0.4832, 0.644], ["O", 0.8416, 0.1756, 0.6431], ["La", 0.7861, 0.5247, 0.9353], ["O", 0.9623, 0.7093, 0.9029], ["La", 0.1583, 0.133, 0.8108], ["O", 0.7634, 0.2018, 0.7991], ["O", 0.428, 0.0733, 0.6932], ["O", 0.2032, 0.357, 0.9628], ["O", 0.7995, 0.2507, 0.6953], ["La", 0.933, 0.7851, 0.853], ["La", 0.2609, 0.6608, 0.7313], ["La", 0.5314, 0.6658, 0.8138], ["O", 0.8362, 0.6635, 0.6442], ["O", 0.3332, 0.1734, 0.6439], ["O", 0.6634, 0.3356, 0.6432], ["O", 0.6582, 0.3152, 0.9633], ["Ta", 0.2157, 0.4526, 0.8617], ["La", 0.4687, 0.156, 0.9305], ["O", 0.188, 0.8496, 0.6442], ["O", 0.0633, 0.4667, 0.7052], ["O", 0.5686, 0.401, 0.9045], ["O", 0.6396, 0.7998, 0.9636], ["La", 0.1844, 0.7353, 0.8062], ["O", 0.4671, 0.689, 0.7648], ["La", 0.8025, 0.1039, 0.8439], ["La", 0.8964, 0.3162, 0.7473], ["O", 0.9059, 0.0476, 0.9046], ["La", 0.6119, 0.322, 0.7928], ["O", 0.8554, 0.7139, 0.9641], ["O", 0.003, 0.1897, 0.6931], ["O", 0.057, 0.2016, 0.7645], ["O", 0.1605, 0.8358, 0.9636], ["La", 0.6627, 0.9532, 0.9271], ["La", 0.981, 0.8088, 0.679], ["O", 0.9873, 0.9883, 0.6466], ["O", 0.1264, 0.4732, 0.8962], ["La", 0.5578, 0.5637, 0.7357], ["O", 0.5674, 0.9046, 0.8245], ["O", 0.5011, 0.9969, 0.9618], ["O", 0.5425, 0.4977, 0.9652], ["O", 0.9985, 0.0411, 0.9652], ["O", 0.4662, 0.8266, 0.6919], ["O", 0.1265, 0.0487, 0.7131], ["O", 0.283, 0.9518, 0.9049], ["Ta", 0.9851, 0.0273, 0.7416], ["Ta", 0.3546, 0.9025, 0.6725], ["O", 0.3705, 0.2099, 0.7852], ["O", 0.9953, 0.5017, 0.9593], ["O", 0.4982, 0.9946, 0.6417], ["O", 0.3688, 0.4336, 0.8358], ["O", 0.0637, 0.5717, 0.7651], ["La", 0.7533, 0.999, 0.6822], ["O", 0.5841, 0.1642, 0.7521]]}, "structure_after_r2scan": {"lattice_angstrom": [[9.228, 5.328, 0.0], [-9.228, 5.328, 0.0], [0.0, 0.0, 45.118]], "sites_fractional": [["Si", 0.9969, 0.4982, 0.6073], ["Si", 0.1686, 0.8348, 0.6067], ["Si", 0.9968, 0.9962, 0.6103], ["Si", 0.1628, 0.3349, 0.6079], ["Si", 0.3327, 0.6691, 0.607], ["Si", 0.333, 0.1683, 0.608], ["Si", 0.4981, 0.4997, 0.6067], ["Si", 0.6625, 0.8321, 0.606], ["Si", 0.5008, 0.0014, 0.606], ["Si", 0.6661, 0.334, 0.6091], ["Si", 0.8317, 0.6637, 0.6077], ["Si", 0.8342, 0.1676, 0.6064], ["C", 0.1651, 0.6661, 0.5939], ["C", 0.3335, 0.0017, 0.5933], ["C", 0.1629, 0.1661, 0.5952], ["C", 0.331, 0.5005, 0.5939], ["C", 0.4979, 0.8335, 0.5924], ["C", 0.4998, 0.3343, 0.5939], ["C", 0.6657, 0.6661, 0.5935], ["C", 0.8325, 0.9986, 0.5942], ["C", 0.6672, 0.1679, 0.5938], ["C", 0.832, 0.4988, 0.5936], ["C", 0.0001, 0.8333, 0.5945], ["C", 0.9991, 0.334, 0.5928], ["Si", 0.1662, 0.6664, 0.5517], ["Si", 0.3332, 0.0004, 0.5515], ["Si", 0.1653, 0.1662, 0.5525], ["Si", 0.3326, 0.4999, 0.5517], ["Si", 0.4994, 0.8332, 0.5511], ["Si", 0.5003, 0.3336, 0.552], ["Si", 0.6666, 0.6662, 0.5516], ["Si", 0.8337, 0.9997, 0.5519], ["Si", 0.6668, 0.1672, 0.5518], ["Si", 0.8328, 0.4994, 0.5519], ["Si", 0.0002, 0.8337, 0.5521], ["Si", 0.9999, 0.3334, 0.5514], ["C", 0.1667, 0.5, 0.5377], ["C", 0.3333, 0.8333, 0.5377], ["C", 0.1667, 1.0, 0.5377], ["C", 0.3333, 0.3333, 0.5377], ["C", 0.5, 0.6667, 0.5377], ["C", 0.5, 0.1667, 0.5377], ["C", 0.6667, 0.5, 0.5377], ["C", 0.8333, 0.8333, 0.5377], ["C", 0.6667, 1.0, 0.5377], ["C", 0.8333, 0.3333, 0.5377], ["C", 0.0, 0.6667, 0.5377], ["C", 0.0, 0.1667, 0.5377], ["Si", 0.1667, 0.5, 0.4958], ["Si", 0.3333, 0.8333, 0.4958], ["Si", 0.1667, 1.0, 0.4958], ["Si", 0.3333, 0.3333, 0.4958], ["Si", 0.5, 0.6667, 0.4958], ["Si", 0.5, 0.1667, 0.4958], ["Si", 0.6667, 0.5, 0.4958], ["Si", 0.8333, 0.8333, 0.4958], ["Si", 0.6667, 1.0, 0.4958], ["Si", 0.8333, 0.3333, 0.4958], ["Si", 0.0, 0.6667, 0.4958], ["Si", 0.0, 0.1667, 0.4958], ["C", 0.1667, 0.6667, 0.4818], ["C", 0.3333, 0.0, 0.4818], ["C", 0.1667, 0.1667, 0.4818], ["C", 0.3333, 0.5, 0.4818], ["C", 0.5, 0.8333, 0.4818], ["C", 0.5, 0.3333, 0.4818], ["C", 0.6667, 0.6667, 0.4818], ["C", 0.8333, 0.0, 0.4818], ["C", 0.6667, 0.1667, 0.4818], ["C", 0.8333, 0.5, 0.4818], ["C", 0.0, 0.8333, 0.4818], ["C", 0.0, 0.3333, 0.4818], ["Si", 0.1667, 0.6667, 0.44], ["Si", 0.3333, 0.0, 0.44], ["Si", 0.1667, 0.1667, 0.44], ["Si", 0.3333, 0.5, 0.44], ["Si", 0.5, 0.8333, 0.44], ["Si", 0.5, 0.3333, 0.44], ["Si", 0.6667, 0.6667, 0.44], ["Si", 0.8333, 0.0, 0.44], ["Si", 0.6667, 0.1667, 0.44], ["Si", 0.8333, 0.5, 0.44], ["Si", 0.0, 0.8333, 0.44], ["Si", 0.0, 0.3333, 0.44], ["C", 1.0, 0.5, 0.4261], ["C", 0.1667, 0.8333, 0.4261], ["C", 0.0, 0.0, 0.4261], ["C", 0.1667, 0.3333, 0.4261], ["C", 0.3333, 0.6667, 0.4261], ["C", 0.3333, 0.1667, 0.4261], ["C", 0.5, 0.5, 0.4261], ["C", 0.6667, 0.8333, 0.4261], ["C", 0.5, 1.0, 0.4261], ["C", 0.6667, 0.3333, 0.4261], ["C", 0.8333, 0.6667, 0.4261], ["C", 0.8333, 0.1667, 0.4261], ["Si", 1.0, 0.5, 0.3842], ["Si", 0.1667, 0.8333, 0.3842], ["Si", 0.0, 0.0, 0.3842], ["Si", 0.1667, 0.3333, 0.3842], ["Si", 0.3333, 0.6667, 0.3842], ["Si", 0.3333, 0.1667, 0.3842], ["Si", 0.5, 0.5, 0.3842], ["Si", 0.6667, 0.8333, 0.3842], ["Si", 0.5, 1.0, 0.3842], ["Si", 0.6667, 0.3333, 0.3842], ["Si", 0.8333, 0.6667, 0.3842], ["Si", 0.8333, 0.1667, 0.3842], ["C", 0.1667, 0.6667, 0.3702], ["C", 0.3333, 0.0, 0.3702], ["C", 0.1667, 0.1667, 0.3702], ["C", 0.3333, 0.5, 0.3702], ["C", 0.5, 0.8333, 0.3702], ["C", 0.5, 0.3333, 0.3702], ["C", 0.6667, 0.6667, 0.3702], ["C", 0.8333, 0.0, 0.3702], ["C", 0.6667, 0.1667, 0.3702], ["C", 0.8333, 0.5, 0.3702], ["C", 0.0, 0.8333, 0.3702], ["C", 0.0, 0.3333, 0.3702], ["H", 0.1667, 0.6667, 0.3465], ["H", 0.3333, 0.0, 0.3465], ["H", 0.1667, 0.1667, 0.3465], ["H", 0.3333, 0.5, 0.3465], ["H", 0.5, 0.8333, 0.3465], ["H", 0.5, 0.3333, 0.3465], ["H", 0.6667, 0.6667, 0.3465], ["H", 0.8333, 0.0, 0.3465], ["H", 0.6667, 0.1667, 0.3465], ["H", 0.8333, 0.5, 0.3465], ["H", 0.0, 0.8333, 0.3465], ["H", 0.0, 0.3333, 0.3465], ["Si", 0.0009, 0.4989, 0.9972], ["Si", 0.1677, 0.8347, 0.9997], ["Si", 0.0005, 0.0085, 0.0012], ["Si", 0.1766, 0.3383, 0.0], ["Si", 0.3333, 0.6664, 0.0004], ["Si", 0.3282, 0.1643, 0.0007], ["Si", 0.5096, 0.4978, 0.0008], ["Si", 0.6622, 0.8258, 0.9995], ["Si", 0.5004, 0.9974, 0.9992], ["Si", 0.6627, 0.3266, 0.0006], ["Si", 0.8385, 0.677, 0.9998], ["Si", 0.8287, 0.1627, 0.9993], ["C", 0.1647, 0.665, 0.0131], ["C", 0.3346, 0.9994, 0.0135], ["C", 0.1677, 0.1704, 0.0151], ["C", 0.3409, 0.5032, 0.0138], ["C", 0.4993, 0.8321, 0.0137], ["C", 0.4985, 0.3285, 0.0146], ["C", 0.6701, 0.6667, 0.0146], ["C", 0.8283, 0.9968, 0.0137], ["C", 0.666, 0.1639, 0.0142], ["C", 0.8336, 0.5013, 0.0115], ["C", 0.0041, 0.8399, 0.0139], ["C", 0.0016, 0.3324, 0.0117], ["Si", 0.1659, 0.6661, 0.0553], ["Si", 0.3337, 0.9998, 0.0555], ["Si", 0.1669, 0.1675, 0.0563], ["Si", 0.335, 0.5006, 0.0557], ["Si", 0.5, 0.8333, 0.0556], ["Si", 0.4994, 0.3322, 0.056], ["Si", 0.6673, 0.6669, 0.056], ["Si", 0.8317, 0.9991, 0.0556], ["Si", 0.6662, 0.1656, 0.0558], ["Si", 0.8336, 0.5004, 0.0549], ["Si", 0.0007, 0.8346, 0.0557], ["Si", 0.0002, 0.3332, 0.0549], ["C", 0.1667, 0.5, 0.0696], ["C", 0.3333, 0.8333, 0.0696], ["C", 0.1667, 1.0, 0.0696], ["C", 0.3333, 0.3333, 0.0696], ["C", 0.5, 0.6667, 0.0696], ["C", 0.5, 0.1667, 0.0696], ["C", 0.6667, 0.5, 0.0696], ["C", 0.8333, 0.8333, 0.0696], ["C", 0.6667, 1.0, 0.0696], ["C", 0.8333, 0.3333, 0.0696], ["C", 0.0, 0.6667, 0.0696], ["C", 0.0, 0.1667, 0.0696], ["Si", 0.1667, 0.5, 0.1116], ["Si", 0.3333, 0.8333, 0.1116], ["Si", 0.1667, 1.0, 0.1116], ["Si", 0.3333, 0.3333, 0.1116], ["Si", 0.5, 0.6667, 0.1116], ["Si", 0.5, 0.1667, 0.1116], ["Si", 0.6667, 0.5, 0.1116], ["Si", 0.8333, 0.8333, 0.1116], ["Si", 0.6667, 1.0, 0.1116], ["Si", 0.8333, 0.3333, 0.1116], ["Si", 0.0, 0.6667, 0.1116], ["Si", 0.0, 0.1667, 0.1116], ["C", 0.1667, 0.6667, 0.1256], ["C", 0.3333, 0.0, 0.1256], ["C", 0.1667, 0.1667, 0.1256], ["C", 0.3333, 0.5, 0.1256], ["C", 0.5, 0.8333, 0.1256], ["C", 0.5, 0.3333, 0.1256], ["C", 0.6667, 0.6667, 0.1256], ["C", 0.8333, 0.0, 0.1256], ["C", 0.6667, 0.1667, 0.1256], ["C", 0.8333, 0.5, 0.1256], ["C", 0.0, 0.8333, 0.1256], ["C", 0.0, 0.3333, 0.1256], ["Si", 0.1667, 0.6667, 0.1674], ["Si", 0.3333, 0.0, 0.1674], ["Si", 0.1667, 0.1667, 0.1674], ["Si", 0.3333, 0.5, 0.1674], ["Si", 0.5, 0.8333, 0.1674], ["Si", 0.5, 0.3333, 0.1674], ["Si", 0.6667, 0.6667, 0.1674], ["Si", 0.8333, 0.0, 0.1674], ["Si", 0.6667, 0.1667, 0.1674], ["Si", 0.8333, 0.5, 0.1674], ["Si", 0.0, 0.8333, 0.1674], ["Si", 0.0, 0.3333, 0.1674], ["C", 1.0, 0.5, 0.1813], ["C", 0.1667, 0.8333, 0.1813], ["C", 0.0, 0.0, 0.1813], ["C", 0.1667, 0.3333, 0.1813], ["C", 0.3333, 0.6667, 0.1813], ["C", 0.3333, 0.1667, 0.1813], ["C", 0.5, 0.5, 0.1813], ["C", 0.6667, 0.8333, 0.1813], ["C", 0.5, 1.0, 0.1813], ["C", 0.6667, 0.3333, 0.1813], ["C", 0.8333, 0.6667, 0.1813], ["C", 0.8333, 0.1667, 0.1813], ["Si", 1.0, 0.5, 0.2232], ["Si", 0.1667, 0.8333, 0.2232], ["Si", 0.0, 0.0, 0.2232], ["Si", 0.1667, 0.3333, 0.2232], ["Si", 0.3333, 0.6667, 0.2232], ["Si", 0.3333, 0.1667, 0.2232], ["Si", 0.5, 0.5, 0.2232], ["Si", 0.6667, 0.8333, 0.2232], ["Si", 0.5, 1.0, 0.2232], ["Si", 0.6667, 0.3333, 0.2232], ["Si", 0.8333, 0.6667, 0.2232], ["Si", 0.8333, 0.1667, 0.2232], ["C", 0.1667, 0.6667, 0.2372], ["C", 0.3333, 0.0, 0.2372], ["C", 0.1667, 0.1667, 0.2372], ["C", 0.3333, 0.5, 0.2372], ["C", 0.5, 0.8333, 0.2372], ["C", 0.5, 0.3333, 0.2372], ["C", 0.6667, 0.6667, 0.2372], ["C", 0.8333, 0.0, 0.2372], ["C", 0.6667, 0.1667, 0.2372], ["C", 0.8333, 0.5, 0.2372], ["C", 0.0, 0.8333, 0.2372], ["C", 0.0, 0.3333, 0.2372], ["H", 0.1667, 0.6667, 0.2609], ["H", 0.3333, 0.0, 0.2609], ["H", 0.1667, 0.1667, 0.2609], ["H", 0.3333, 0.5, 0.2609], ["H", 0.5, 0.8333, 0.2609], ["H", 0.5, 0.3333, 0.2609], ["H", 0.6667, 0.6667, 0.2609], ["H", 0.8333, 0.0, 0.2609], ["H", 0.6667, 0.1667, 0.2609], ["H", 0.8333, 0.5, 0.2609], ["H", 0.0, 0.8333, 0.2609], ["H", 0.0, 0.3333, 0.2609], ["O", 0.3445, 0.6854, 0.6442], ["La", 0.6163, 0.2612, 0.6921], ["O", 0.6653, 0.5527, 0.8523], ["O", 0.7715, 0.3981, 0.7432], ["O", 0.6451, 0.8243, 0.6424], ["O", 0.0673, 0.8923, 0.7731], ["Ta", 0.4961, 0.6587, 0.6692], ["O", 0.1926, 0.7764, 0.7013], ["O", 0.8039, 0.9817, 0.7364], ["La", 0.4142, 0.5469, 0.9337], ["O", 0.8167, 0.1553, 0.9626], ["O", 0.2972, 0.5769, 0.8408], ["La", 0.2094, 0.7106, 0.9259], ["O", 0.3631, 0.3666, 0.8902], ["O", 0.5175, 0.2145, 0.845], ["La", 0.264, 0.2491, 0.6819], ["O", 0.3272, 0.8183, 0.7649], ["O", 0.662, 0.0576, 0.8787], ["O", 0.4563, 0.3165, 0.7175], ["La", 0.4303, 0.9288, 0.8634], ["Ta", 0.5238, 0.369, 0.8649], ["La", 0.0325, 0.909, 0.9305], ["O", 0.9171, 0.919, 0.832], ["Ta", 0.9902, 0.34, 0.6713], ["O", 0.8605, 0.7519, 0.7326], ["O", 0.1521, 0.3445, 0.6448], ["La", 0.3111, 0.008, 0.7418], ["O", 0.9598, 0.5936, 0.817], ["La", 0.9083, 0.613, 0.7671], ["O", 0.3751, 0.5208, 0.6985], ["La", 0.5915, 0.9283, 0.7681], ["O", 0.4879, 0.5112, 0.6436], ["O", 0.3101, 0.1573, 0.9646], ["O", 0.3268, 0.6609, 0.9639], ["O", 0.1986, 0.8661, 0.8356], ["O", 0.0778, 0.2465, 0.8466], ["O", 0.6646, 0.7171, 0.6916], ["La", 0.0142, 0.2435, 0.9332], ["O", 0.6589, 0.5313, 0.7835], ["O", 0.4401, 0.7666, 0.9038], ["O", 0.9962, 0.4857, 0.6437], ["O", 0.849, 0.1738, 0.6429], ["La", 0.7995, 0.5056, 0.9363], ["O", 0.9751, 0.6867, 0.9034], ["La", 0.1655, 0.0837, 0.8121], ["O", 0.7603, 0.1582, 0.7937], ["O", 0.3934, 0.0426, 0.6913], ["O", 0.2027, 0.3553, 0.9635], ["O", 0.8065, 0.2175, 0.6951], ["La", 0.9443, 0.7331, 0.852], ["La", 0.261, 0.6258, 0.7294], ["La", 0.5376, 0.6203, 0.8135], ["O", 0.8331, 0.6597, 0.6436], ["O", 0.3341, 0.1711, 0.6436], ["O", 0.6667, 0.3336, 0.6447], ["O", 0.6519, 0.3083, 0.9644], ["Ta", 0.2367, 0.4049, 0.8625], ["La", 0.4548, 0.1466, 0.9331], ["O", 0.1829, 0.8359, 0.6439], ["O", 0.0467, 0.4676, 0.7034], ["O", 0.6047, 0.3603, 0.9018], ["O", 0.6444, 0.8019, 0.9633], ["La", 0.2012, 0.68, 0.8069], ["O", 0.4744, 0.6515, 0.7647], ["La", 0.8106, 0.0636, 0.8392], ["La", 0.9119, 0.2744, 0.7459], ["O", 0.9102, 0.0218, 0.908], ["La", 0.6078, 0.2726, 0.7868], ["O", 0.8536, 0.7028, 0.9633], ["O", 0.0377, 0.215, 0.6948], ["O", 0.045, 0.1303, 0.7704], ["O", 0.1659, 0.8356, 0.9632], ["La", 0.6635, 0.9525, 0.9271], ["La", 0.9809, 0.7753, 0.6789], ["O", 0.9845, 0.9803, 0.6471], ["O", 0.1713, 0.4512, 0.8983], ["La", 0.581, 0.5534, 0.734], ["O", 0.5735, 0.8617, 0.8207], ["O", 0.5029, 0.9944, 0.9624], ["O", 0.5334, 0.4922, 0.9648], ["O", 0.0034, 0.037, 0.9656], ["O", 0.4664, 0.8116, 0.6927], ["O", 0.0951, 0.0085, 0.7134], ["O", 0.2938, 0.9473, 0.903], ["Ta", 0.9723, 0.9607, 0.7459], ["Ta", 0.3472, 0.8733, 0.671], ["O", 0.3633, 0.1513, 0.7838], ["O", 0.9994, 0.4971, 0.9599], ["O", 0.495, 0.992, 0.6425], ["O", 0.3782, 0.3768, 0.8357], ["O", 0.0802, 0.5145, 0.7662], ["La", 0.8005, 0.9916, 0.6799], ["O", 0.5591, 0.1034, 0.747]]}, "definitions": "The barrier for holes is the channel's valence edge less the insulator's, and that for electrons is the insulator's conduction edge less the channel's. By our own rule, the glass's valence edge passes over one filled level for every 20 anions, which in oxides usually puts it 0.2 to 0.7 eV under the highest, and with nitrogen can put it further. Its conduction edge passes over up to as many empty levels that are spread over fewer than ten atoms.", "run_times": ["r²SCAN and HSE06 on the channel's crystal (8 atoms): 8 s on 16 vCPUs (Intel Xeon).", "melt, quench and vibrations of the glass with PET-MAD, 6 runs (92 atoms): 777 to 932 s each on 4 vCPUs (Intel Xeon).", "r²SCAN relaxation of the glass in the DFT code, 6 runs (92 atoms): 192 to 1,017 s each on 16 vCPUs (AMD EPYC, Intel Xeon).", "levels of the glass in the DFT code, once with HSE06 and twice with dielectric-dependent PBE0, 6 runs (92 atoms): 218 to 322 s each on 16 vCPUs (AMD EPYC).", "melt and quench of the insulator on the channel with PET-MAD, 10 runs (261 atoms): 638 to 2,493 s each on 16 vCPUs (AMD EPYC, Intel Xeon).", "r²SCAN relaxation of the stack in the DFT code, 10 runs (357 atoms): 313 to 777 s each on 16 vCPUs (AMD EPYC, Intel Xeon)."]}